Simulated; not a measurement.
{"formula": "ZrAl3", "space_group": "I4/mmm", "property": "orbital make-up of the electronic states", "method": {"name": "r²SCAN, with Löwdin's projections of the states", "program": "our DFT code", "known_error": "In our tests on 61 crystals, our DFT code and VASP agreed within 0.05 eV on a centre and 1 point on a share nine times in ten, but another choice of orbitals often changes a share by 10 to 60% of itself, and typically moves a centre by 0.1 eV, or by 0.3 for an early metal's d and 0.7 for a metal's p."}, "notes": ["Our DFT code projects the states on free atoms' orbitals, made orthogonal by Löwdin's method, and our own script averages over energy, so counts and shares are approximate.", "A shell's centre is the mean energy of the middle 80% of its filled states, over all its element's atoms, and its marks are the means around their 10% and 90% points. Its count includes its share of the bonds, so a formally empty shell has one too.", "Energies are from the Fermi level, and states are counted down to −17 eV. A shell may have gaps between its marks, so its centre is a mean and needn't be a level. Weight in a distant band can pull a mark far out, and the centre too.", "Densities of states are of both spins, and are converged to about 5%, except beside narrow peaks and in dips. Those at the Fermi level are averaged over about 0.1 eV, so beside a steep edge they take in its tail.", "The rest of the states lies in shells that aren't named, such as most elements' outer s, or in no orbital, as between the atoms. Most metals' empty p shells aren't projected on, so their neighbours' counts and shares take in part of that weight.", "The remaining notes are on the crystal's structure and ground state.", "A crystal with this formula and space group has been made, but this one began from another, predicted structure, and needn't have the same arrangement of atoms."], "structure": {"cell": {"a": 3.943, "c": 8.981}, "sites": [["Zr", "2a", 0, 0, 0], ["Al", "2b", 0, 0, 0.5], ["Al", "4d", 0, 0.5, 0.25]], "relaxed_in": "r²SCAN", "starting_structure": "a calculated one from the Alexandria database"}, "values": {"filled_shells": {"Zr 4d": {"electrons_per_atom": 3.5, "centre_eV": -1.82, "lower_mark_eV": -5.0, "upper_mark_eV": -0.4}, "Al 3p": {"electrons_per_atom": 2.1, "centre_eV": -3.1, "lower_mark_eV": -7.1, "upper_mark_eV": -0.8}}, "states_at_the_fermi_level_per_eV_per_atom": 0.31, "mean_states_per_eV_per_atom_in_ranges_from_the_fermi_level": {"−1.5 to 0 eV": 0.65, "−0.3 to 0 eV": 0.36, "0 to 0.3 eV": 0.28, "0 to 1.5 eV": 0.22}, "shares_at_the_fermi_level_percent": {"Zr 4d": 59, "Al 3p": 33, "the rest": 8}, "states_at_the_fermi_level_per_eV_per_atom_of_its_element": {"Zr 4d": 0.74, "Al 3p": 0.14}}, "ground_state": {"method": "r²SCAN", "program": "our DFT code", "energy_above_hull_meV_per_atom": 32, "magnetic_order": "none"}, "notes_on_the_results": {"notes": ["Within 1.5 eV of the Fermi level the density of states, per eV and atom and averaged over about 0.1 eV, is highest (0.91) at −1.30 eV. It stays above half of that from −2.23 to −0.33 eV, which reaches beyond those 1.5 eV. Within 1.5 eV of the Fermi level it is lowest (0.12) at +1.25 eV.", "The remaining notes are on the crystal's structure and ground state.", "The crystal lies 32 meV per atom above another structure of this formula, a measured one (COD 2100751) in space group I4/mmm too but with its atoms arranged differently."]}, "run_times": {"this_property": ["Our DFT code, r²SCAN single point with density of states (4 atoms, 10×10×10 k-mesh, 18×18×18 k-mesh for the density of states): 25 s on 4 vCPUs (Intel Xeon)."]}}